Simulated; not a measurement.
{"formula": "Pt2Ag4Au3", "space_group": "P-1", "property": "electric field gradients and quadrupole couplings", "method": {"name": "r²SCAN", "program": "dft", "known_error": "These runs use's own PAW data, which differ from the ground state's."}, "notes": ["The gradients are for atoms at rest. Vzz is the tensor's principal value of largest size. A coupling is the size of eQVzz/h, for the isotope's tabulated quadrupole moment Q (Stone, IAEA, INDC(NDS)-0833, 2021). A site's number counts its element's sites in the structure's order.", "Spin–orbit coupling is left out, which can move the gradients at and beside Pt and Au. In our tests it moved some heavy elements' by next to nothing, and Bi's in Bi₂Se₃ by over half.", "We haven't compared a gradient at Pt with measurement, so the known error doesn't cover it."], "caution": "Some of these results are doubtful; see the notes after them.", "structure": {"cell": {"a": 4.971, "b": 4.978, "c": 7.034, "alpha": 90.11, "beta": 88.93, "gamma": 60.28}, "sites": [["Pt", "2i", 0.3366, 0.6654, 0.6654], ["Ag", "2i", 0.0003, 0.3348, 0.6663], ["Ag", "2i", 0.3347, 0.3355, 0.0002], ["Au", "1a", 0, 0, 0], ["Au", "2i", 0.3316, 0.9976, 0.3335]], "relaxed_in": "r²SCAN", "starting_structure": "a calculated one from the Alexandria database"}, "values": {"sites": {"Pt": {"Vzz_1e21_V_per_m2": -2.92, "asymmetry": 0.63}, "Ag1": {"Vzz_1e21_V_per_m2": 2.73, "asymmetry": 0.28}, "Ag2": {"Vzz_1e21_V_per_m2": -2.96, "asymmetry": 0.35}, "Au1": {"Vzz_1e21_V_per_m2": -12.0, "asymmetry": 0.36, "Vzz_axis": "towards a neighbouring Pt", "isotope": "197Au", "quadrupole_coupling_size_MHz": 159, "highest_NQR_line_MHz": 81.2}, "Au2": {"Vzz_1e21_V_per_m2": 5.4, "asymmetry": 0.43, "Vzz_axis": "towards a neighbouring Ag", "isotope": "197Au", "quadrupole_coupling_size_MHz": 71.5, "highest_NQR_line_MHz": 36.8}}}, "ground_state": {"method": "r²SCAN", "program": "dft", "energy_above_hull_meV_per_atom": 34, "magnetic_order": "none"}, "notes_on_the_results": {"notes": ["By Löwdin's projections in the DFT code, Au1's d orbitals hold 9.78 electrons, and dxy + dx²−y² − (dxz + dyz)/2 − dz² is +0.03, with z along the axis of Vzz; Au2's d orbitals hold 9.76 electrons, and dxy + dx²−y² − (dxz + dyz)/2 − dz² is −0.01, with z along the axis of Vzz. These counts move charge from anions to cations, so they compare only between sites with like neighbours, and to about 0.03 electron. A positive imbalance makes Vzz more positive, but uneven p orbitals, which aren't counted, often outweigh it.", "The gradient at Pt is what is left of large parts that cancel.", "The gradient at Au1 and Au2 is less sure than the known error says. Those of linear gold(I) were 11 to 38% too small, and those of square-planar gold(III) up to 1.9 mm/s off, most of all where the measured one is near zero.", "At Pt, Ag1 and Ag2, a coarser mesh of k-points may change the gradient by up to a quarter, or by 0.04 × 10²¹ V/m² where it is small."]}, "run_times": {"this_property": ["r²SCAN single point with electric field gradients (9 atoms, 2,856 k-points): 2.6 min on 16 vCPUs (Intel Xeon).", "r²SCAN single point with electric field gradients on a coarser k-mesh as a check (9 atoms, 1,352 k-points): 85 s on 16 vCPUs (Intel Xeon).", "r²SCAN single point (9 atoms, 600 k-points): 28 s on 16 vCPUs (Intel Xeon).", "Together these used 72 vCPU-minutes."]}}